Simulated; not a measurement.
{"formula": "Ca5Y3Se8", "space_group": "R-3m", "property": "orbital make-up of the electronic states", "method": {"name": "r²SCAN+rVV10, with Löwdin's projections of the states", "program": "our DFT code", "known_error": "In our tests on 61 crystals, our DFT code and VASP agreed within 0.05 eV on a centre and 1 point on a share nine times in ten, but another choice of orbitals often changes a share by 10 to 60% of itself, and typically moves a centre by 0.1 eV, or by 0.3 for an early metal's d and 0.7 for a metal's p."}, "notes": ["Our DFT code projects the states on free atoms' orbitals, made orthogonal by Löwdin's method, and our own script averages over energy, so counts and shares are approximate.", "A shell's centre is the mean energy of the middle 80% of its filled states, over all its element's atoms, and its marks are the means around their 10% and 90% points. Its count includes its share of the bonds, so a formally empty shell has one too.", "Energies are from the Fermi level, and states are counted down to −17 eV. A shell may have gaps between its marks, so its centre is a mean and needn't be a level. Weight in a distant band can pull a mark far out, and the centre too.", "Densities of states are of both spins, and are converged to about 5%, except beside narrow peaks and in dips. Those at the Fermi level are averaged over about 0.1 eV, so beside a steep edge they take in its tail.", "The rest of the states lies in shells that aren't named, such as most elements' outer s, or in no orbital, as between the atoms. Most metals' empty p shells aren't projected on, so their neighbours' counts and shares take in part of that weight.", "The empty d shell of Ca is projected on for the shares, and not for the counts.", "The d shells of Ca and Y are wide enough to take in part of the neighbours' states, so their weight in the filled states and at the Fermi level can be too high.", "These states are calculated without spin–orbit coupling, which would split Se 4p."], "structure": {"cell": {"a": 8.214, "c": 20.277}, "sites": [["Ca", "3a", 0, 0, 0], ["Ca", "3b", 0, 0, 0.5], ["Ca", "9d", 0.5, 0, 0.5], ["Y", "9e", 0.5, 0, 0], ["Se", "6c", 0, 0, 0.2512], ["Se", "18h", 0.1656, 0.8344, 0.5845]], "relaxed_in": "r²SCAN+rVV10", "starting_structure": "a calculated one from the Alexandria database"}, "values": {"filled_shells": {"Y 4d": {"electrons_per_atom": 2.1, "centre_eV": null, "lower_mark_eV": null, "upper_mark_eV": -0.2}, "Se 4p": {"electrons_per_atom": 5.1, "centre_eV": -4.74, "lower_mark_eV": -5.9, "upper_mark_eV": -3.9}}, "states_at_the_fermi_level_per_eV_per_atom": 0.33, "mean_states_per_eV_per_atom_in_ranges_from_the_fermi_level": {"−1.5 to 0 eV": 0.13, "−0.3 to 0 eV": 0.27, "0 to 0.3 eV": 0.35, "0 to 1.5 eV": 0.48}, "shares_at_the_fermi_level_percent": {"Y 4d": 58, "Ca 3d": 27, "Se 4p": 8, "the rest": 7}, "states_at_the_fermi_level_per_eV_per_atom_of_its_element": {"Ca 3d": 0.29, "Y 4d": 1.04, "Se 4p": 0.054}}, "ground_state": {"method": "r²SCAN+rVV10", "program": "our DFT code", "energy_above_hull_meV_per_atom": 15, "magnetic_order": "none"}, "notes_on_the_results": {"notes": ["Part of Y 4d lies far down, among the s bands, which pull its lower mark down to −11.4 eV, and can pull its centre too, which comes out at −4.09 eV, so neither is given as a value.", "Within 1.5 eV of the Fermi level the density of states, per eV and atom and averaged over about 0.1 eV, is highest (0.66) at the upper end of that range. Unaveraged, it is under 0.002, as in a gap or a very light band, from about −3.07 to −1.12 eV."]}, "run_times": {"this_property": ["Our DFT code, r²SCAN+rVV10 single point with density of states, 2 runs (16 atoms, 6×6×6 k-mesh, 10×10×10 k-mesh for the density of states): 41 to 52 s each on 16 vCPUs (AMD EPYC).", "Of these, the runs added for the analysis of the shells (methods run: r²SCAN+rVV10) used 11 vCPU-minutes.", "Of these, the runs added for the analysis of the Fermi level (methods run: r²SCAN+rVV10) used 14 vCPU-minutes.", "A calculation may also rest on runs that weren't added for it."]}}